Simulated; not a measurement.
{"formula": "BaIn4F12", "space_group": "Im-3m", "property": "orbital make-up of the electronic states", "method": {"name": "r²SCAN, with Löwdin's projections of the states", "program": "our DFT code", "known_error": "In our tests on 61 crystals, our DFT code and VASP agreed within 0.05 eV on a centre and 1 point on a share nine times in ten, but another choice of orbitals often changes a share by 10 to 60% of itself, and typically moves a centre by 0.1 eV, or by 0.3 for an early metal's d and 0.7 for a metal's p."}, "notes": ["Our DFT code projects the states on free atoms' orbitals, made orthogonal by Löwdin's method, and our own script averages over energy, so counts and shares are approximate.", "A shell's centre is the mean energy of the middle 80% of its filled states, over all its element's atoms, and its marks are the means around their 10% and 90% points. Its count includes its share of the bonds, so a formally empty shell has one too.", "What a shell has below the lowest energy that is counted, as in the 2s bands of N, O and F, is left out, so its count can be short.", "Energies are from the Fermi level, and states are counted down to −12 eV, or −17 for Ba 5p and In 5s. A shell may have gaps between its marks, so its centre is a mean and needn't be a level. Weight in a distant band can pull a mark far out, and the centre too.", "Densities of states are of both spins, and are converged to about 5%, except beside narrow peaks and in dips. Those at the Fermi level are averaged over about 0.1 eV, so beside a steep edge they take in its tail.", "The rest of the states lies in shells that aren't named, such as most elements' outer s, or in no orbital, as between the atoms. Most metals' empty p shells aren't projected on, so their neighbours' counts and shares take in part of that weight.", "The empty d shell of Ba is projected on for the shares, and not for the counts.", "The d shell of Ba is wide enough to take in part of the neighbours' states, so its weight at the Fermi level can be too high.", "These states are calculated without spin–orbit coupling, which would split Ba 5p and In 5p."], "caution": "The crystal's structure or ground state is in some doubt; see the notes after the results.", "structure": {"cell": {"a": 8.636}, "sites": [["Ba", "2a", 0, 0, 0], ["In", "8c", 0.25, 0.25, 0.25], ["F", "24h", 0, 0.2329, 0.2329]], "relaxed_in": "r²SCAN", "starting_structure": "a calculated one from the Alexandria database"}, "values": {"filled_shells": {"Ba 5p": {"electrons_per_atom": 5.9, "centre_eV": -14.21, "lower_mark_eV": -14.2, "upper_mark_eV": -13.3}, "In 5s": {"electrons_per_atom": 0.8, "centre_eV": -5.87, "lower_mark_eV": -10.3, "upper_mark_eV": -0.3}, "In 5p": {"electrons_per_atom": 0.5, "centre_eV": -7.8, "lower_mark_eV": -9.0, "upper_mark_eV": -4.6}, "F 2p": {"electrons_per_atom": 5.6, "centre_eV": -6.98, "lower_mark_eV": -8.8, "upper_mark_eV": -6.3}}, "states_at_the_fermi_level_per_eV_per_atom": 0.11, "mean_states_per_eV_per_atom_in_ranges_from_the_fermi_level": {"−1.5 to 0 eV": 0.07, "−0.3 to 0 eV": 0.085, "0 to 0.3 eV": 0.15, "0 to 1.5 eV": 0.17}, "shares_at_the_fermi_level_percent": {"In 5s": 62, "F 2p": 17, "In 5p": 10, "Ba 5d": 1, "the rest": 10}, "states_at_the_fermi_level_per_eV_per_atom_of_its_element": {"Ba 5d": 0.014, "In 5s": 0.28, "In 5p": 0.045, "F 2p": 0.026}}, "ground_state": {"method": "r²SCAN", "program": "our DFT code", "energy_above_hull_meV_per_atom": 141, "magnetic_order": "none"}, "notes_on_the_results": {"notes": ["Within 1.5 eV of the Fermi level the density of states, per eV and atom and averaged over about 0.1 eV, is highest (0.20) at +0.35 eV. Within 1.5 eV of the Fermi level it is lowest (0.034) at the lower end of that range.", "The remaining notes are on the crystal's structure and ground state.", "The crystal's relaxation began in space group Im-3 with 17 atoms in the primitive cell, and ended within 0.03 Å of the higher symmetry of space group Im-3m.", "The ground state's Fermi level lies about 2.1 eV above a gap of about 3.9 eV, with 2 electrons between them for every 17 atoms.", "In our runs, under 1% of the halogen-rich crystals that began from a measured structure were metals without moments. So the real crystal may distort, split its valences or take moments, and have a gap, though HSE06 seldom opened one in such a metal's own structure."]}, "run_times": {"this_property": ["Our DFT code, r²SCAN single point with density of states, 2 runs (17 atoms, 6×6×6 k-mesh, 11×11×11 k-mesh for the density of states): 16 s each on 16 vCPUs (AMD EPYC).", "Of these, the runs added for the analysis of the shells (methods run: r²SCAN) used 4.3 vCPU-minutes.", "Of these, the runs added for the analysis of the Fermi level (methods run: r²SCAN) used 4.3 vCPU-minutes.", "A calculation may also rest on runs that weren't added for it."]}}